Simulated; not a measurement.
{"pair": "Co–Y", "atomic_numbers": [27, 39], "series": ["Short-range repulsion between Co and another atom", "Short-range repulsion between Y and another atom"], "about": "The energy of two neutral atoms as they're pushed together, over that of the separate atoms in the same method. It sets how an ion scatters and slows in plasma etching, sputtering and implantation. Each value is that of the lowest electronic state found with the nuclei at rest. A real collision can be too fast to stay in that state, and can eject electrons, and in a solid the neighbours change the last few eV.", "method": "All-electron calculations in PySCF, spin-unrestricted, with scalar relativity (spin-free X2C), Gaussian nuclei, density fitting and no spin–orbit coupling. The basis is Dyall's uncontracted all-electron triple-zeta one, to which we added even-tempered diffuse functions, and d and f functions in its gaps. It has no counterpoise correction. Of the functionals, r²SCAN is the main one, and only ωB97M-V has a term for dispersion.", "search": "At each distance r²SCAN searched the spins and the numbers of filled σ, π, δ and φ orbitals, in the like double-zeta basis, with real orbitals and the symmetry C2v. It moved one electron at a time, tried the neighbouring distances' configurations and orbitals, and tried opposite spins on the two atoms. The other methods ranked up to twelve of its configurations within 2 eV of its lowest, in that basis. Its own lowest few and each of theirs were then run in the triple-zeta basis, where each method gives its lowest. They all start from r²SCAN's orbitals, so they can miss a state that it puts higher or lacks, as where Hartree–Fock would part the two spins further, or slide into another of the same symmetry. No solution's stability was tested, so one may be a saddle point, and too high. For each free atom, up to eight within 2 eV were run in every method. A d-block atom was also run from every high-spin filling of its s and d orbitals, and of their hybrids. Under about 100 eV, Hartree–Fock then made a like search of its own for the pair, and gives the lower of its two results. MP2 and CCSD(T) weren't run on that search's states.", "correlated_methods": "CCSD(T) is unrestricted MP2 in the triple-zeta basis, plus the difference between CCSD(T) and MP2 in the double-zeta one, without its highest empty orbitals. For the pair it's the lowest over the configurations that are lowest in r²SCAN, ωB97M-V or MP2. A run with an amplitude over 0.6 has broken down, and isn't counted, for the pair or for an atom. CCSD(T) also needs the same Hartree–Fock determinant in both bases. So under 100 eV it isn't given where a jump in the difference between their MP2 correlation energies suggests otherwise, as at about 0.2% of points. MP2 and CCSD(T) correlate the outer 26 of the 66 electrons, and are given only at distances where a gap still lies between those and the rest. In MP2 tests of four heavy pairs that freeze shallow shells, that raised the repulsion by up to 4% at 20 to 110 eV, and by up to 16% at a few eV.", "formulas": "ZBL, Kr–C and Molière aren't calculations of this pair. They're the general screened Coulomb formulas that simulators of sputtering and implantation use, with the last two on Firsov's screening length, as in SDTrimSP's manual (Mutzke et al., report IPP 2019-02).", "numerical_checks": "A sample of 89 pairs was searched again, about twice as widely. Atoms with open d shells are the hardest to search, and there is one such atom in 39 of those pairs, and two in 14. Of the sample's 1845 distances, the second search was over 0.05 eV lower at 5 (at worst by 0.08 eV, for Mg–La at 2.2 Å, or 4% of its energy of 2.11 eV), and the first at 4 (at worst by 0.12 eV, for Br–Zr at 2 Å, or 7.1% of its energy of -1.67 eV). At 24 test geometries of 12 pairs, a much finer grid, exact integrals on the same density, and dropping fewer nearly dependent functions each moved r²SCAN's repulsion by at most 0.004 eV, and at most 0.7%.", "lab_check": "This sort of pair hasn't been checked against measurements, which we have only for pairs of noble gases. Pairs of noble gases missed our check against 26 curves of 14 pairs, which were fitted to the scattering of fast beams between 1954 and 1974, and mostly come from one review (Leonas, Sov. Phys. Usp. 15, 266 (1973)). At the middles of those curves, from 0.4 to 78 eV, r²SCAN's closest approach is off by a mean 5.4% (the mark was 5%, the signed mean is +3.7% and the worst 13%), CCSD(T)'s by 5.4% and the ZBL formula's by 9.7%. In its changes between pairs, of a mean 0.61 Å, r²SCAN is off by 21% (the mark was a third), with the right sign in 219 of the 222 over 0.1 Å.", "doubts": ["CCSD(T) puts the free Co atom's configuration that is lowest in r²SCAN 0.7 eV over another. So the two methods' curves end in unlike atoms, and r²SCAN's last few eV are less sure, as are the formulas' errors against them.", "Some of these results are doubtful; see the notes after them."], "free_atoms_in_r²SCAN": {"Co": {"spin": 3, "highest_filled_level_eV": -4.22}, "Y": {"spin": 1, "highest_filled_level_eV": -3.2}}, "energies_eV": [{"distance_Å": 0.25, "r²SCAN": 10703.8, "LDA": 10680.5, "PBE0": 10697.7, "ωB97M-V": 10703.6, "Hartree–Fock": 10711.4, "ZBL": 10872.3, "Kr–C": 10684.3, "Molière": 10708.6}, {"distance_Å": 0.3, "r²SCAN": 7015.2, "LDA": 6996.9, "PBE0": 7010.9, "ωB97M-V": 7015.9, "Hartree–Fock": 7023.5, "ZBL": 7038.6, "Kr–C": 6962.6, "Molière": 7231.8}, {"distance_Å": 0.35, "r²SCAN": 4656.3, "LDA": 4642.3, "PBE0": 4653.3, "ωB97M-V": 4657.3, "Hartree–Fock": 4662.0, "MP2": 4660.2, "CCSD(T)": 4660.6, "ZBL": 4757.0, "Kr–C": 4725.4, "Molière": 5110.6}, {"distance_Å": 0.4, "r²SCAN": 3235.8, "LDA": 3224.2, "PBE0": 3234.0, "ωB97M-V": 3237.1, "Hartree–Fock": 3242.4, "MP2": 3239.5, "CCSD(T)": 3240.0, "ZBL": 3325.0, "Kr–C": 3308.2, "Molière": 3728.7}, {"distance_Å": 0.45, "r²SCAN": 2321.2, "LDA": 2310.7, "PBE0": 2320.3, "ωB97M-V": 2322.9, "Hartree–Fock": 2330.6, "MP2": 2324.1, "CCSD(T)": 2325.8, "ZBL": 2387.7, "Kr–C": 2374.5, "Molière": 2783.7}, {"distance_Å": 0.5, "r²SCAN": 1691.8, "LDA": 1682.3, "PBE0": 1690.4, "ωB97M-V": 1693.0, "Hartree–Fock": 1698.6, "MP2": 1694.8, "CCSD(T)": 1695.5, "ZBL": 1752.9, "Kr–C": 1739.9, "Molière": 2113.7}, {"distance_Å": 0.6, "r²SCAN": 950.4, "LDA": 943.8, "PBE0": 949.7, "ωB97M-V": 951.7, "Hartree–Fock": 955.6, "MP2": 952.8, "CCSD(T)": 953.4, "ZBL": 995.1, "Kr–C": 982.1, "Molière": 1263.1}, {"distance_Å": 0.7, "r²SCAN": 530.9, "LDA": 525.4, "PBE0": 530.6, "ωB97M-V": 532.0, "Hartree–Fock": 537.1, "MP2": 530.6, "CCSD(T)": 532.4, "ZBL": 595.2, "Kr–C": 583.9, "Molière": 780.0}, {"distance_Å": 0.8, "r²SCAN": 293.0, "LDA": 288.7, "PBE0": 292.9, "ωB97M-V": 294.1, "Hartree–Fock": 298.6, "MP2": 291.7, "CCSD(T)": 293.7, "ZBL": 370.1, "Kr–C": 360.9, "Molière": 492.5}, {"distance_Å": 0.9, "r²SCAN": 166.8, "LDA": 163.1, "PBE0": 167.0, "ωB97M-V": 167.9, "Hartree–Fock": 172.9, "MP2": 165.1, "CCSD(T)": 167.4, "ZBL": 237.1, "Kr–C": 229.8, "Molière": 316.2}, {"distance_Å": 1.0, "r²SCAN": 97.33, "LDA": 93.95, "PBE0": 97.62, "ωB97M-V": 98.47, "Hartree–Fock": 104.1, "MP2": 95.05, "CCSD(T)": 97.96, "ZBL": 155.8, "Kr–C": 149.6, "Molière": 205.5}, {"distance_Å": 1.1, "r²SCAN": 57.02, "LDA": 53.79, "PBE0": 57.47, "ωB97M-V": 58.27, "Hartree–Fock": 64.56, "MP2": 54.17, "CCSD(T)": 57.73, "ZBL": 104.5, "Kr–C": 99.03, "Molière": 135.0}, {"distance_Å": 1.2, "r²SCAN": 32.64, "LDA": 29.51, "PBE0": 33.26, "ωB97M-V": 34.04, "Hartree–Fock": 40.91, "MP2": 29.15, "CCSD(T)": 33.41, "ZBL": 71.4, "Kr–C": 66.45, "Molière": 89.38}, {"distance_Å": 1.3, "r²SCAN": 17.66, "LDA": 14.61, "PBE0": 18.45, "ωB97M-V": 19.22, "Hartree–Fock": 26.54, "MP2": 13.98, "CCSD(T)": 18.54, "ZBL": 49.62, "Kr–C": 45.05, "Molière": 59.61}, {"distance_Å": 1.4, "r²SCAN": 8.563, "LDA": 5.58, "PBE0": 9.489, "ωB97M-V": 10.26, "Hartree–Fock": 17.95, "MP2": 4.26, "CCSD(T)": 9.455, "ZBL": 35.02, "Kr–C": 30.79, "Molière": 39.98}, {"distance_Å": 1.5, "r²SCAN": 3.187, "LDA": 0.26, "PBE0": 4.235, "ωB97M-V": 5.002, "Hartree–Fock": 13.01, "MP2": -1.561, "CCSD(T)": 4.101, "ZBL": 25.07, "Kr–C": 21.19, "Molière": 26.96}, {"distance_Å": 1.6, "r²SCAN": 0.143, "LDA": -2.738, "PBE0": 1.288, "ωB97M-V": 2.051, "Hartree–Fock": 10.2, "MP2": -4.333, "CCSD(T)": 0.916, "ZBL": 18.18, "Kr–C": 14.66, "Molière": 18.26}, {"distance_Å": 1.8, "r²SCAN": -2.249, "LDA": -5.047, "PBE0": -0.961, "ωB97M-V": -0.208, "Hartree–Fock": 6.031, "MP2": -7.594, "CCSD(T)": -1.507, "ZBL": 9.9, "Kr–C": 7.117, "Molière": 8.471}, {"distance_Å": 2.0, "r²SCAN": -2.483, "LDA": -5.209, "PBE0": -1.17, "ωB97M-V": -0.584, "Hartree–Fock": 3.234, "MP2": -7.044, "CCSD(T)": -1.671, "ZBL": 5.606, "Kr–C": 3.502, "Molière": 3.979}], "closest_approach": {"about": "The turning point of a head-on collision with that energy in the centre-of-mass frame, by interpolating each method's energies.", "values": [{"energy_eV": 1, "distance_Å": {"r²SCAN": 1.564, "LDA": 1.482, "PBE0": 1.615, "ωB97M-V": 1.659, "MP2": 1.448, "CCSD(T)": 1.596, "ZBL": 2.675, "Kr–C": 2.361, "Molière": 2.372}, "formulas'_errors_in_%_of_r²SCAN's_distance": {"ZBL": 71.1, "Kr–C": 50.9, "Molière": 51.7}, "of_the_methods_but_Hartree–Fock": {"spread_in_%_of_r²SCAN's_distance": 13.5, "against_ZBL": "all stop the atoms closer together"}}, {"energy_eV": 3, "distance_Å": {"r²SCAN": 1.505, "LDA": 1.442, "PBE0": 1.534, "ωB97M-V": 1.56, "MP2": 1.417, "CCSD(T)": 1.528, "ZBL": 2.234, "Kr–C": 2.044, "Molière": 2.075}, "formulas'_errors_in_%_of_r²SCAN's_distance": {"ZBL": 48.4, "Kr–C": 35.8, "Molière": 37.9}, "of_the_methods_but_Hartree–Fock": {"spread_in_%_of_r²SCAN's_distance": 9.5, "against_ZBL": "all stop the atoms closer together"}}, {"energy_eV": 10, "distance_Å": {"r²SCAN": 1.38, "LDA": 1.345, "PBE0": 1.393, "ωB97M-V": 1.404, "Hartree–Fock": 1.608, "MP2": 1.335, "CCSD(T)": 1.392, "ZBL": 1.797, "Kr–C": 1.705, "Molière": 1.756}, "formulas'_errors_in_%_of_r²SCAN's_distance": {"ZBL": 30.2, "Kr–C": 23.6, "Molière": 27.3}, "of_the_methods_but_Hartree–Fock": {"spread_in_%_of_r²SCAN's_distance": 5.0, "against_ZBL": "all stop the atoms closer together"}}, {"energy_eV": 30, "distance_Å": {"r²SCAN": 1.214, "LDA": 1.197, "PBE0": 1.218, "ωB97M-V": 1.223, "Hartree–Fock": 1.271, "MP2": 1.196, "CCSD(T)": 1.219, "ZBL": 1.446, "Kr–C": 1.407, "Molière": 1.473}, "formulas'_errors_in_%_of_r²SCAN's_distance": {"ZBL": 19.0, "Kr–C": 15.8, "Molière": 21.3}, "of_the_methods_but_Hartree–Fock": {"spread_in_%_of_r²SCAN's_distance": 2.2, "against_ZBL": "all stop the atoms closer together"}}, {"energy_eV": 100, "distance_Å": {"r²SCAN": 0.995, "LDA": 0.989, "PBE0": 0.995, "ωB97M-V": 0.997, "Hartree–Fock": 1.008, "MP2": 0.991, "CCSD(T)": 0.996, "ZBL": 1.111, "Kr–C": 1.098, "Molière": 1.173}, "formulas'_errors_in_%_of_r²SCAN's_distance": {"ZBL": 11.7, "Kr–C": 10.3, "Molière": 17.9}, "of_the_methods_but_Hartree–Fock": {"spread_in_%_of_r²SCAN's_distance": 0.8, "against_ZBL": "all stop the atoms closer together"}}, {"energy_eV": 300, "distance_Å": {"r²SCAN": 0.796, "LDA": 0.793, "PBE0": 0.796, "ωB97M-V": 0.797, "Hartree–Fock": 0.799, "MP2": 0.795, "CCSD(T)": 0.796, "ZBL": 0.846, "Kr–C": 0.84, "Molière": 0.912}, "formulas'_errors_in_%_of_r²SCAN's_distance": {"ZBL": 6.3, "Kr–C": 5.6, "Molière": 14.6}, "of_the_methods_but_Hartree–Fock": {"spread_in_%_of_r²SCAN's_distance": 0.4, "against_ZBL": "all stop the atoms closer together"}}, {"energy_eV": 1000, "distance_Å": {"r²SCAN": 0.591, "LDA": 0.59, "PBE0": 0.591, "ωB97M-V": 0.591, "Hartree–Fock": 0.592, "MP2": 0.592, "CCSD(T)": 0.592, "ZBL": 0.599, "Kr–C": 0.597, "Molière": 0.648}, "formulas'_errors_in_%_of_r²SCAN's_distance": {"ZBL": 1.3, "Kr–C": 0.9, "Molière": 9.6}, "of_the_methods_but_Hartree–Fock": {"spread_in_%_of_r²SCAN's_distance": 0.3, "against_ZBL": "all stop the atoms closer together"}}, {"energy_eV": 3000, "distance_Å": {"r²SCAN": 0.411, "LDA": 0.4105, "PBE0": 0.411, "ωB97M-V": 0.4111, "Hartree–Fock": 0.4114, "MP2": 0.4112, "CCSD(T)": 0.4113, "ZBL": 0.4151, "Kr–C": 0.4144, "Molière": 0.4369}, "formulas'_errors_in_%_of_r²SCAN's_distance": {"ZBL": 1.0, "Kr–C": 0.8, "Molière": 6.3}, "of_the_methods_but_Hartree–Fock": {"spread_in_%_of_r²SCAN's_distance": 0.2, "against_ZBL": "all stop the atoms closer together"}}]}, "momentum_transfer_cross_section": {"about": "The classical scattering integral of 1 − cos θ over the impact area, at that energy in the centre-of-mass frame, by our own quadrature. A calculated curve counts only where it's positive, so the pair's attraction is left out. The nuclear stopping is the energy that the moving atom loses to one at rest, integrated over the impact area, and so is that area times half its loss in a head-on collision. It's for the elements' mean masses, and leaves out electronic stopping.", "values": [{"energy_eV": 100, "area_Å²": {"r²SCAN": 3.56, "LDA": 3.51, "PBE0": 3.56, "ωB97M-V": 3.57, "MP2": 3.53, "CCSD(T)": 3.57, "ZBL": 4.55, "Kr–C": 4.42, "Molière": 4.97}, "formulas'_errors_in_%_of_r²SCAN's_area": {"ZBL": 27.7, "Kr–C": 24.0, "Molière": 39.5}, "nuclear_stopping": {"Co on Y": {"energy_in_the_laboratory_eV": 166, "eV_Å²": {"r²SCAN": 284.0, "ZBL": 363.0}}, "Y on Co": {"energy_in_the_laboratory_eV": 251, "eV_Å²": {"r²SCAN": 429.0, "ZBL": 547.0}}}}, {"energy_eV": 300, "area_Å²": {"r²SCAN": 2.33, "LDA": 2.31, "PBE0": 2.33, "ωB97M-V": 2.33, "MP2": 2.33, "CCSD(T)": 2.33, "ZBL": 2.71, "Kr–C": 2.67, "Molière": 3.12}, "formulas'_errors_in_%_of_r²SCAN's_area": {"ZBL": 16.6, "Kr–C": 14.9, "Molière": 33.9}, "nuclear_stopping": {"Co on Y": {"energy_in_the_laboratory_eV": 499, "eV_Å²": {"r²SCAN": 557.0, "ZBL": 649.0}}, "Y on Co": {"energy_in_the_laboratory_eV": 753, "eV_Å²": {"r²SCAN": 840.0, "ZBL": 979.0}}}}, {"energy_eV": 1000, "area_Å²": {"r²SCAN": 1.35, "LDA": 1.34, "PBE0": 1.34, "ωB97M-V": 1.35, "MP2": 1.35, "CCSD(T)": 1.35, "ZBL": 1.42, "Kr–C": 1.4, "Molière": 1.67}, "formulas'_errors_in_%_of_r²SCAN's_area": {"ZBL": 5.2, "Kr–C": 4.3, "Molière": 23.7}, "nuclear_stopping": {"Co on Y": {"energy_in_the_laboratory_eV": 1663, "eV_Å²": {"r²SCAN": 1070.0, "ZBL": 1130.0}}, "Y on Co": {"energy_in_the_laboratory_eV": 2509, "eV_Å²": {"r²SCAN": 1620.0, "ZBL": 1700.0}}}}, {"energy_eV": 3000, "area_Å²": {"r²SCAN": 0.7, "LDA": 0.698, "PBE0": 0.7, "ωB97M-V": 0.701, "MP2": 0.702, "CCSD(T)": 0.701, "ZBL": 0.712, "Kr–C": 0.709, "Molière": 0.816}, "formulas'_errors_in_%_of_r²SCAN's_area": {"ZBL": 1.6, "Kr–C": 1.2, "Molière": 16.5}, "nuclear_stopping": {"Co on Y": {"energy_in_the_laboratory_eV": 4989, "eV_Å²": {"r²SCAN": 1680.0, "ZBL": 1700.0}}, "Y on Co": {"energy_in_the_laboratory_eV": 7526, "eV_Å²": {"r²SCAN": 2530.0, "ZBL": 2570.0}}}}]}, "electronic_states": {"about": "In r²SCAN. The screening is the energy as a share of the bare nuclei's repulsion. The spin is the excess of electrons with one spin over those with the other, or 2S. Where S² is well over S(S + 1), the determinant mixes several spin states, and its spin needn't be the true ground state's. Other methods' spins are given where their lowest configuration's differs. A dipole is positive if the second atom's end is. The next configuration's energy is over the lowest's, and is given only where one that was run lies within 1 eV. It has to differ in its numbers of σ, π, δ or φ electrons, or of doubly filled orbitals.", "values": [{"distance_Å": 0.25, "screening": 0.176, "electrons": "26 σ, 28 π, 12 δ", "spin": 0, "S²": 0.0, "highest_filled_level_eV": -4.33, "dipole_D": 7.15, "starts_tried": 7}, {"distance_Å": 0.3, "screening": 0.139, "electrons": "28 σ, 26 π, 12 δ", "spin": 2, "S²": 2.01, "highest_filled_level_eV": -4.96, "dipole_D": 4.46, "starts_tried": 12}, {"distance_Å": 0.35, "screening": 0.107, "electrons": "28 σ, 26 π, 12 δ", "spin": 2, "S²": 2.02, "highest_filled_level_eV": -5.67, "dipole_D": 4.19, "starts_tried": 15}, {"distance_Å": 0.4, "screening": 0.0854, "electrons": "27 σ, 27 π, 12 δ", "spin": 2, "S²": 2.01, "highest_filled_level_eV": -4.89, "dipole_D": 3.11, "next_configuration_eV": 0.05, "starts_tried": 21}, {"distance_Å": 0.45, "screening": 0.0689, "electrons": "27 σ, 28 π, 11 δ", "spin": 2, "S²": 2.01, "highest_filled_level_eV": -3.82, "dipole_D": 1.74, "next_configuration_eV": 0.19, "starts_tried": 21}, {"distance_Å": 0.5, "screening": 0.0558, "electrons": "28 σ, 28 π, 10 δ", "spin": 2, "S²": 2.09, "highest_filled_level_eV": -4.0, "dipole_D": 0.95, "next_configuration_eV": 0.72, "starts_tried": 22}, {"distance_Å": 0.6, "screening": 0.0376, "electrons": "29 σ, 28 π, 9 δ", "spin": 2, "S²": 2.02, "highest_filled_level_eV": -3.24, "dipole_D": 0.05, "next_configuration_eV": 0.08, "starts_tried": 23}, {"distance_Å": 0.7, "screening": 0.0245, "electrons": "30 σ, 28 π, 8 δ", "spin": 0, "S²": 0.0, "highest_filled_level_eV": -3.52, "dipole_D": 0.58, "starts_tried": 15}, {"distance_Å": 0.8, "screening": 0.0155, "electrons": "30 σ, 28 π, 8 δ", "spin": 0, "S²": 0.0, "highest_filled_level_eV": -3.67, "dipole_D": 1.26, "starts_tried": 10}, {"distance_Å": 0.9, "screening": 0.0099, "electrons": "30 σ, 28 π, 8 δ", "spin": 0, "S²": 0.0, "highest_filled_level_eV": -3.68, "dipole_D": 2.21, "starts_tried": 8}, {"distance_Å": 1.0, "screening": 0.00642, "electrons": "30 σ, 28 π, 8 δ", "spin": 0, "S²": 0.0, "highest_filled_level_eV": -3.62, "dipole_D": 2.73, "starts_tried": 8}, {"distance_Å": 1.1, "screening": 0.00414, "electrons": "30 σ, 28 π, 8 δ", "spin": 0, "S²": 0.0, "highest_filled_level_eV": -3.57, "dipole_D": 2.96, "next_configuration_eV": 0.99, "starts_tried": 12}, {"distance_Å": 1.2, "screening": 0.00258, "electrons": "30 σ, 28 π, 8 δ", "spin": 0, "S²": 0.05, "highest_filled_level_eV": -3.51, "dipole_D": 2.88, "next_configuration_eV": 0.86, "starts_tried": 12}, {"distance_Å": 1.3, "screening": 0.00151, "electrons": "30 σ, 28 π, 8 δ", "spin": 0, "S²": 0.18, "highest_filled_level_eV": -3.51, "dipole_D": 2.52, "next_configuration_eV": 0.78, "starts_tried": 12}, {"distance_Å": 1.4, "screening": 0.000791, "electrons": "30 σ, 28 π, 8 δ", "spin": 0, "S²": 0.22, "highest_filled_level_eV": -3.56, "dipole_D": 2.36, "next_configuration_eV": 0.76, "starts_tried": 12}, {"distance_Å": 1.5, "screening": 0.000315, "electrons": "30 σ, 28 π, 8 δ", "spin": 0, "S²": 0.2, "highest_filled_level_eV": -3.63, "dipole_D": 2.39, "next_configuration_eV": 0.8, "starts_tried": 15}, {"distance_Å": 1.6, "screening": 1.5e-05, "electrons": "30 σ, 28 π, 8 δ", "spin": 0, "S²": 0.16, "highest_filled_level_eV": -3.73, "dipole_D": 2.52, "next_configuration_eV": 0.87, "starts_tried": 15}, {"distance_Å": 1.8, "screening": -0.000267, "electrons": "30 σ, 28 π, 8 δ", "spin": 0, "S²": 0.0, "highest_filled_level_eV": -3.95, "dipole_D": 2.88, "spin_in_other_methods": {"Hartree–Fock": 2}, "starts_tried": 15}, {"distance_Å": 2.0, "screening": -0.000328, "electrons": "30 σ, 28 π, 8 δ", "spin": 0, "S²": 0.0, "highest_filled_level_eV": -3.21, "dipole_D": 3.09, "spin_in_other_methods": {"PBE0": 2, "ωB97M-V": 2, "Hartree–Fock": 2}, "next_configuration_eV": 0.34, "starts_tried": 21}]}, "convergence_with_the_basis": [{"distance_Å": 0.4, "r²SCAN_eV": {"double_zeta": 3274.4, "triple_zeta": 3235.8, "quadruple_zeta": 3232.0}, "triple_over_quadruple_in_%": 0.1}, {"distance_Å": 0.8, "r²SCAN_eV": {"double_zeta": 295.4, "triple_zeta": 293.0, "quadruple_zeta": 292.6}, "triple_over_quadruple_in_%": 0.2}, {"distance_Å": 1.2, "r²SCAN_eV": {"double_zeta": 33.12, "triple_zeta": 32.64, "quadruple_zeta": 32.47}, "triple_over_quadruple_in_%": 0.5}, {"distance_Å": 1.5, "r²SCAN_eV": {"double_zeta": 3.272, "triple_zeta": 3.187, "quadruple_zeta": 3.157}, "triple_over_quadruple_in_%": 1.0}], "against_VASP": {"about": "How close VASP's PAW files can come. These are other runs than those above: r²SCAN without spin and with Fermi smearing of 0.3 eV, for the pair and its atoms, so that both codes treat spin and occupations alike. The values are free energies. VASP had its PBE-made files, a cubic box of 11 Å and the stated cutoff. Its error is against PySCF with all electrons, and includes those of its frozen cores, its overlapping spheres, its cutoff and its box, and that of PySCF's basis. The box's reached 3.5% in tests with Cs, at 3 eV. VASP's error is given as a percentage only where the all-electron repulsion is over 3 eV. A null is a run that didn't converge or finish, as VASP's may not where its spheres overlap far.", "values": [{"distance_Å": 0.9, "all_electrons_eV": 165.3, "VASP_eV": {"Co and Y_sv at 400 eV": 138.1, "Co_pv and Y_sv at 400 eV": 257.3, "Co_sv_GW and Y_sv_GW at 900 eV": 189.1}, "error_in_%": {"Co and Y_sv at 400 eV": -16.5, "Co_pv and Y_sv at 400 eV": 55.6, "Co_sv_GW and Y_sv_GW at 900 eV": 14.4}}, {"distance_Å": 1.0, "all_electrons_eV": 95.81, "VASP_eV": {"Co and Y_sv at 400 eV": 76.25, "Co_pv and Y_sv at 400 eV": 154.0, "Co_sv_GW and Y_sv_GW at 900 eV": 105.7}, "error_in_%": {"Co and Y_sv at 400 eV": -20.4, "Co_pv and Y_sv at 400 eV": 60.8, "Co_sv_GW and Y_sv_GW at 900 eV": 10.3}}, {"distance_Å": 1.1, "all_electrons_eV": 55.48, "VASP_eV": {"Co and Y_sv at 400 eV": 42.71, "Co_pv and Y_sv at 400 eV": 92.69, "Co_sv_GW and Y_sv_GW at 900 eV": 58.48}, "error_in_%": {"Co and Y_sv at 400 eV": -23.0, "Co_pv and Y_sv at 400 eV": 67.1, "Co_sv_GW and Y_sv_GW at 900 eV": 5.4}}, {"distance_Å": 1.2, "all_electrons_eV": 31.09, "VASP_eV": {"Co and Y_sv at 400 eV": 26.45, "Co_pv and Y_sv at 400 eV": 54.72, "Co_sv_GW and Y_sv_GW at 900 eV": 31.68}, "error_in_%": {"Co and Y_sv at 400 eV": -14.9, "Co_pv and Y_sv at 400 eV": 76.0, "Co_sv_GW and Y_sv_GW at 900 eV": 1.9}}, {"distance_Å": 1.3, "all_electrons_eV": 16.11, "VASP_eV": {"Co and Y_sv at 400 eV": 16.37, "Co_pv and Y_sv at 400 eV": 29.99, "Co_sv_GW and Y_sv_GW at 900 eV": 16.07}, "error_in_%": {"Co and Y_sv at 400 eV": 1.6, "Co_pv and Y_sv at 400 eV": 86.2, "Co_sv_GW and Y_sv_GW at 900 eV": -0.2}}, {"distance_Å": 1.4, "all_electrons_eV": 7.018, "VASP_eV": {"Co and Y_sv at 400 eV": 8.468, "Co_pv and Y_sv at 400 eV": 14.39, "Co_sv_GW and Y_sv_GW at 900 eV": 6.894}, "error_in_%": {"Co and Y_sv at 400 eV": 20.7, "Co_pv and Y_sv at 400 eV": 105.0, "Co_sv_GW and Y_sv_GW at 900 eV": -1.8}}, {"distance_Å": 1.5, "all_electrons_eV": 1.65, "VASP_eV": {"Co and Y_sv at 400 eV": 2.929, "Co_pv and Y_sv at 400 eV": 5.236, "Co_sv_GW and Y_sv_GW at 900 eV": 1.573}}, {"distance_Å": 1.6, "all_electrons_eV": -1.388, "VASP_eV": {"Co and Y_sv at 400 eV": -0.53, "Co_pv and Y_sv at 400 eV": 0.262, "Co_sv_GW and Y_sv_GW at 900 eV": -1.416}}, {"distance_Å": 1.8, "all_electrons_eV": -3.796, "VASP_eV": {"Co and Y_sv at 400 eV": -3.499, "Co_pv and Y_sv at 400 eV": -3.399, "Co_sv_GW and Y_sv_GW at 900 eV": -3.789}}, {"distance_Å": 2.0, "all_electrons_eV": -4.159, "VASP_eV": {"Co and Y_sv at 400 eV": -4.03, "Co_pv and Y_sv at 400 eV": -4.002, "Co_sv_GW and Y_sv_GW at 900 eV": -4.142}}, {"distance_Å": 2.2, "all_electrons_eV": -3.871, "VASP_eV": {"Co and Y_sv at 400 eV": -3.799, "Co_pv and Y_sv at 400 eV": -3.792, "Co_sv_GW and Y_sv_GW at 900 eV": -3.847}}]}, "notes_on_the_results": {"doubts": ["At 1.3, 1.4, 1.5, 1.6 Å a coupled-cluster amplitude is over 0.25, so one determinant describes the pair poorly, and MP2 and CCSD(T) are less sure there.", "At 1.2, 1.3, 1.4, 1.5, 1.6, 1.8, 2 Å MP2 is over 1.5 eV and over 10% from CCSD(T), so its second order isn't enough there."]}, "run_times": ["a free atom's levels in PySCF, in r²SCAN and then Hartree–Fock, to choose its frozen core, 2 runs (1 atoms): 4 to 7 s each on 16 vCPUs (AMD EPYC).", "all-electron runs of a free atom in PySCF: a search of its configurations in r²SCAN, and then LDA, PBE0, ωB97M-V, Hartree–Fock, MP2 and CCSD(T), 2 runs (1 atoms): 101 to 205 s each on 16 vCPUs (AMD EPYC).", "all-electron runs of the pair at each distance in PySCF: a search of its configurations in r²SCAN, and then LDA, PBE0, ωB97M-V, Hartree–Fock, MP2 and CCSD(T) (2 atoms): 5,347 s on 32 vCPUs (AMD EPYC).", "a search of the pair's configurations, in all-electron Hartree–Fock in PySCF (2 atoms): 3,313 s on 16 vCPUs (Intel Xeon).", "all-electron runs of a free atom in PySCF, from each high-spin filling of its s and d orbitals: r²SCAN, LDA, PBE0, ωB97M-V, Hartree–Fock, MP2 and CCSD(T), 2 runs (1 atoms): 120 to 135 s each on 16 vCPUs (AMD EPYC, Intel Xeon).", "all-electron r²SCAN single points without spin in PySCF, of the pair and its atoms (2 atoms): 276 s on 16 vCPUs (Intel Xeon)."]}